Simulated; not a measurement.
{"formula": "Ba2Au4In3Ga", "space_group": "P-4m2", "property": "orbital make-up of the electronic states", "method": {"name": "r²SCAN, with Löwdin's projections of the states", "program": "our DFT code", "known_error": "In our tests on 61 crystals, our DFT code and VASP agreed within 0.05 eV on a centre and 1 point on a share nine times in ten, but another choice of orbitals often changes a share by 10 to 60% of itself, and typically moves a centre by 0.1 eV, or by 0.3 for an early metal's d and 0.7 for a metal's p."}, "notes": ["Our DFT code projects the states on free atoms' orbitals, made orthogonal by Löwdin's method, and our own script averages over energy, so counts and shares are approximate.", "A shell's centre is the mean energy of the middle 80% of its filled states, over all its element's atoms, and its marks are the means around their 10% and 90% points. Its count includes its share of the bonds, so a formally empty shell has one too.", "Energies are from the Fermi level, and states are counted down to −12 eV, or −17 for Ba 5p, In 5s, In 5p, Ga 4s and Ga 4p. A shell may have gaps between its marks, so its centre is a mean and needn't be a level. Weight in a distant band can pull a mark far out, and the centre too.", "Densities of states are of both spins, and are converged to about 5%, except beside narrow peaks and in dips. Those at the Fermi level are averaged over about 0.1 eV, so beside a steep edge they take in its tail.", "The rest of the states lies in shells that aren't named, such as most elements' outer s, or in no orbital, as between the atoms. Most metals' empty p shells aren't projected on, so their neighbours' counts and shares take in part of that weight.", "The empty d shell of Ba is projected on for the shares, and not for the counts.", "The d shell of Ba is wide enough to take in part of the neighbours' states, so its weight at the Fermi level can be too high.", "These states are calculated without spin–orbit coupling, which would split Au 5d, Ba 5p and In 5p."], "structure": {"cell": {"a": 4.856, "c": 10.861}, "sites": [["Ba", "2g", 0, 0.5, 0.2502], ["Au", "1a", 0, 0, 0], ["Au", "1b", 0.5, 0.5, 0], ["Au", "2g", 0, 0.5, 0.6203], ["In", "1c", 0.5, 0.5, 0.5], ["In", "2g", 0, 0.5, 0.876], ["Ga", "1d", 0, 0, 0.5]], "relaxed_in": "r²SCAN", "starting_structure": "a calculated one from the Alexandria database"}, "values": {"filled_shells": {"Ba 5p": {"electrons_per_atom": 6.0, "centre_eV": -13.75, "lower_mark_eV": -13.8, "upper_mark_eV": -13.3}, "Au 5d": {"electrons_per_atom": 9.6, "centre_eV": -4.73, "lower_mark_eV": -5.6, "upper_mark_eV": -3.8}, "In 5s": {"electrons_per_atom": 1.5, "centre_eV": -5.44, "lower_mark_eV": -7.9, "upper_mark_eV": -1.3}, "In 5p": {"electrons_per_atom": 2.4, "centre_eV": -2.7, "lower_mark_eV": -6.8, "upper_mark_eV": -0.2}, "Ga 4s": {"electrons_per_atom": 1.5, "centre_eV": -5.78, "lower_mark_eV": -8.2, "upper_mark_eV": -1.8}, "Ga 4p": {"electrons_per_atom": 2.4, "centre_eV": -2.6, "lower_mark_eV": -6.8, "upper_mark_eV": -0.2}}, "states_at_the_fermi_level_per_eV_per_atom": 0.54, "mean_states_per_eV_per_atom_in_ranges_from_the_fermi_level": {"−1.5 to 0 eV": 0.44, "−0.3 to 0 eV": 0.61, "0 to 0.3 eV": 0.52, "0 to 1.5 eV": 0.43}, "shares_at_the_fermi_level_percent": {"In 5p": 42, "Ba 5d": 26, "Ga 4p": 12, "Au 5d": 7, "In 5s": 3, "Ga 4s": 1, "the rest": 10}, "states_at_the_fermi_level_per_eV_per_atom_of_its_element": {"Ba 5d": 0.69, "Au 5d": 0.09, "In 5s": 0.055, "In 5p": 0.76, "Ga 4s": 0.059, "Ga 4p": 0.65}}, "ground_state": {"method": "r²SCAN", "program": "our DFT code", "energy_above_hull_meV_per_atom": 28, "magnetic_order": "none"}, "notes_on_the_results": {"notes": ["Within 1.5 eV of the Fermi level the density of states, per eV and atom and averaged over about 0.1 eV, is highest (0.63) at −0.15 eV. It stays above half of that from −1.48 to +1.48 eV. Within 1.5 eV of the Fermi level it is lowest (0.30) at the upper end of that range."]}, "run_times": {"this_property": ["Our DFT code, r²SCAN single point with density of states, 2 runs (10 atoms, 256 k-points, 1,176-point k-mesh for the density of states): 43 to 56 s each on 16 vCPUs (AMD EPYC).", "Of these, the runs added for the analysis of the shells (methods run: r²SCAN) used 11 vCPU-minutes.", "Of these, the runs added for the analysis of the Fermi level (methods run: r²SCAN) used 15 vCPU-minutes.", "A calculation may also rest on runs that weren't added for it."]}}